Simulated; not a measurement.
{"material": "amorphous Zn₆₅W₂₀Ga₁₅ oxide", "nominal_atomic_percent": {"Ga": 6.06, "O": 59.6, "W": 8.08, "Zn": 26.26}, "how_its_cells_were_made": "The learned potential PET-MAD-S 1.6 cooled 6 melts of about 99 atoms (starting temperature 3200 to 4000 K) at 71 to 89 K/ps, with its pressure corrected to DFT's, to 45% of their starting temperature, and then to 300 K in a few ps. VASP, in r²SCAN+rVV10 without spin, then relaxed each glass's atoms and volume at 0 K. Springs kept the hot anions from pairing. So fast a quench leaves more disorder than a real glass has, and the composition may really crystallise or unmix.", "cell": "Number 5 of 6. One cell's values scatter about the glass's.", "atoms_in_the_cell": {"Ga": 6, "O": 59, "W": 8, "Zn": 26}, "structure": {"method": "A learned potential's quench, last relaxed in r²SCAN+rVV10 by our DFT code.", "cubic_cell_side_angstrom": 10.692, "positions_angstrom": {"Ga": [[4.32, 1.47, 9.89], [9.0, 3.27, 9.26], [5.82, 6.39, 1.11], [2.84, 5.52, 2.52], [4.7, 1.5, 4.4], [8.03, 8.45, 2.03]], "O": [[7.78, 3.73, 7.87], [0.2, 10.57, 4.03], [5.09, 5.06, 7.24], [4.04, 3.02, 8.86], [8.16, 9.29, 9.34], [7.92, 4.5, 5.16], [8.49, 6.61, 8.69], [3.25, 4.47, 3.98], [1.34, 6.12, 3.51], [7.07, 7.61, 3.38], [8.78, 2.19, 4.12], [1.64, 1.24, 6.52], [9.89, 2.67, 6.6], [6.74, 5.01, 2.07], [9.41, 4.85, 2.83], [8.28, 4.28, 10.62], [7.36, 7.34, 0.62], [2.16, 10.04, 1.67], [5.19, 9.09, 5.6], [10.51, 2.57, 1.34], [7.25, 7.86, 6.75], [5.45, 4.99, 10.57], [5.43, 5.89, 4.65], [2.74, 3.93, 6.43], [3.45, 8.67, 7.61], [3.32, 6.49, 5.93], [7.2, 1.6, 6.12], [3.77, 0.38, 8.46], [2.85, 1.68, 0.27], [0.89, 10.69, 8.9], [0.16, 3.6, 9.08], [4.26, 6.63, 2.06], [10.42, 10.44, 0.57], [0.33, 7.97, 8.65], [7.94, 2.41, 1.76], [9.58, 7.79, 5.6], [0.59, 3.09, 3.91], [5.83, 0.51, 3.43], [8.82, 1.44, 9.46], [9.81, 8.15, 2.32], [1.17, 8.92, 5.86], [8.43, 9.88, 4.56], [5.24, 3.16, 5.12], [5.16, 2.78, 1.7], [4.81, 9.01, 1.28], [2.56, 5.75, 9.02], [2.46, 4.3, 1.15], [5.65, 0.38, 10.45], [6.39, 2.71, 10.01], [3.06, 8.39, 3.64], [10.64, 5.87, 0.39], [6.19, 9.92, 7.96], [7.8, 10.28, 1.77], [9.74, 10.37, 6.91], [0.55, 5.66, 6.4], [5.61, 7.36, 8.97], [3.08, 1.59, 3.59], [4.34, 0.85, 6.09], [2.14, 7.47, 0.88]], "W": [[4.36, 4.68, 5.56], [8.19, 3.04, 6.17], [9.78, 3.13, 2.91], [6.63, 3.48, 0.95], [4.6, 10.02, 7.14], [7.22, 7.93, 8.49], [3.19, 8.57, 1.86], [10.08, 9.52, 5.42]], "Zn": [[5.82, 10.69, 1.58], [1.55, 1.21, 4.65], [1.23, 6.87, 9.96], [10.1, 9.52, 9.51], [0.68, 4.04, 0.23], [1.59, 9.33, 7.74], [1.43, 0.51, 10.68], [0.12, 1.3, 7.68], [7.18, 0.43, 9.3], [5.87, 4.04, 8.64], [3.55, 4.5, 10.16], [3.14, 2.53, 1.96], [3.9, 6.69, 7.88], [1.39, 4.63, 7.83], [10.63, 6.46, 2.27], [4.44, 7.57, 4.7], [7.71, 0.67, 3.58], [7.26, 5.73, 3.85], [0.21, 9.73, 2.28], [3.1, 2.14, 7.31], [8.91, 0.9, 0.69], [10.03, 6.86, 7.31], [1.58, 7.12, 5.29], [8.77, 6.12, 10.65], [7.02, 8.67, 4.99], [1.36, 4.51, 4.98]]}}, "density": {"method": "The volume that VASP's r²SCAN+rVV10 gave after the learned potential's quench.", "known_error": "It was 4% from the measured density (root mean square) in 45 oxide glasses and dense films.", "g_per_cm3": 6.16}, "thermal_conductivity": {"method": "Calculated by the harmonic theory of Allen and Feldman, in r²SCAN+rVV10 without spin, by our plane-wave PAW DFT code. That relaxed the cell's atoms again at its volume, to 0.003 eV/Å, and found its force constants by perturbation theory, at 500 eV and Γ. They were interpolated to 4×4×4 wavevectors, with the long-ranged forces of the Born charges. A mode's diffusivity sums its couplings to the others by the heat flux, and we gave that sum's delta function a Gaussian's standard deviation of 0.98 meV, which is four spacings of the lower half of the modes. The modes have Bose–Einstein statistics, and the structure is frozen at every temperature. Anharmonicity, the long free paths of sound waves, any electrons' heat and a film's interfaces are left out.", "known_error": "It usually reads low, and it failed its check on films. For about 55 bulk oxide glasses at room temperature, it gave a median 0.8 of the measured value, and 0.65 to 1.1 for eight in ten. About a quarter of those were measured as diffusivities, which we multiplied by our own heat capacities. For 19 oxide and nitride films the median was 0.8 too, but that range was 0.5 to 1.6, and it predicted the changes between one laboratory's films no better than assuming none. In–Zn and In–Ga–Zn oxides read 0.45 to 0.75, and no oxide of Hf or Zr could be checked. Other temperatures are nearly unchecked, and the cold values can be much lower still, as Si₃N₄'s was at 100 K.", "at_300_k_w_per_m_k": 0.683, "along_x_y_and_z_at_300_k_w_per_m_k": [0.692, 0.636, 0.72], "by_temperature_w_per_m_k": {"100 K": 0.414, "150 K": 0.527, "200 K": 0.6, "250 K": 0.648, "300 K": 0.683, "400 K": 0.725, "500 K": 0.748, "600 K": 0.762}}, "dielectric_response": {"method": "Perturbation theory in r²SCAN+rVV10 by our DFT code, on a shifted 2×2×2 mesh, with the ions' part from the harmonic modes at Γ. One soft mode can dominate that part in a cell.", "known_error": "These weren't themselves checked against measurements. In 356 oxide cells both constants were a median 2% above those of a method in VASP, whose static constant erred by about 25% against measured oxides. That one was 1.6 to 1.8 times too high for five of nine films with much La or Zr, and only 0.4 to 0.6 of the four highest measured constants, those of Nb₂O₅, SrTa₂O₆, LaLuO₃ and a bismuth borate.", "electronic_dielectric_constant": 4.06, "static_dielectric_constant": 14.2, "mean_born_charges_e": {"Ga": 3.01, "O": -2.02, "W": 5.3, "Zn": 2.25}}, "run_times": ["r²SCAN+rVV10 relaxation, perturbation theory with a field and Allen–Feldman sums in our DFT code (99 atoms): 623 s on 16 vCPUs (AMD EPYC)."]}